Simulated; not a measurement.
{"material": "amorphous SiO₂/largely crystalline HfO₂ with an oxide layer of 75% Sm and 25% Zr", "family": "dipole layers between amorphous silica and largely crystalline hafnia", "design": {"dopant": "Zr", "codopant": "Sm", "share": 75}, "added_cations_1e14_per_cm2": {"Sm": 5.44, "Zr": 1.81}, "method": "Learned potentials made this structure. NEP89 quenched the two films, and PET-MAD relaxed them, and then, with every mass set to 25 u, melted the middle of the stack at 5000 K, held it at 3200 K for 4.5 ps, cooled it to 1400 K in 9 ps and then to 100 K, and relaxed it. r²SCAN in our DFT code at 500 eV (PAW, Γ point, dipole correction) then relaxed it for up to 12 steps, towards 0.12 eV/Å. Atoms tagged 0 stayed where the potentials put them, and those tagged 2 moved as one body. The undoped stacks' and crystalline oxides' values were calculated beforehand in our DFT code, with the same PAW files. A threshold shift is the vacuum step of a blank, which is the same stack with a layer of HfO₂, less this stack's. The learned potential is poor for open 4f shells, so it melted Y in place of Sm, and only the DFT relaxation tells the two apart. There Sm is trivalent, with its 4f electrons held in the core, so their levels are left out of the gap.", "check_against_measurements": "This method missed its check: for six elements, differences between mean shifts were 0.32 V off, where 0.25 was allowed and predicting no change gives 0.44. That supports a large change's direction, and not its size. The other quantities are unchecked. No measured shift was compared for Sm. No measured shift was compared for Zr.", "limits": "There is no silicon channel, gate metal or fixed charge, and the layer was put at the interface by hand. The potentials have no explicit long-range electrostatics. PET-MAD's energies favour large dipoles more than r²SCAN's do, so it probably exaggerates differences between layers. The slab's free faces can set its gap. The melt's height is fixed by an assumed volume for each oxide, which the added thickness mostly repeats.", "note": "This is one small glass. Its step scatters from glass to glass by 0.6 to 1.2 V, depending on the layer, so only the mean of many is a prediction. A state's shares are as our DFT code divides it among the atoms, and another division would give other shares.", "caution": "Some of these results are doubtful; see the notes after them.", "zero_of_the_shifts": "The blank only adds HfO₂ to HfO₂, which should shift nothing, yet its vacuum step lies 0.26 ± 0.05 V from that of the stack with no layer, for an unknown cause. So the zero of these shifts is unsure by about that much, and those from the blank were mostly more negative than the measured ones.", "threshold_shift_of_all_cells_V": {"mean": -0.406, "standard_error": 0.067, "cells": 128, "mean_from_the_stack_with_no_layer": -0.142}, "r2SCAN": {"vacuum_step_hafnia_less_silica_eV": -0.704, "slab_gap_eV": 3.446, "highest_filled_state_shares": {"Si": 0.0, "O": 0.94, "Hf": 0.06, "Sm": 0.0, "Zr": 0.0}, "lowest_empty_state_shares": {"Si": 0.0, "O": 0.45, "Hf": 0.55, "Sm": 0.0, "Zr": 0.0}, "threshold_shift_V": -0.457, "largest_force_left_eV_per_angstrom": 0.106, "dopants": {"Sm": {"effective_coordination_number": 5.41, "oxygen_bond_angstrom": 2.34, "share_of_its_oxygens_on_Si": 0.14, "share_of_its_oxygens_on_Hf": 0.77}, "Zr": {"effective_coordination_number": 4.69, "oxygen_bond_angstrom": 2.043, "share_of_its_oxygens_on_Si": 0.33, "share_of_its_oxygens_on_Hf": 0.44}}, "Si_O_Si_bridges": 45, "oxygens_on_one_Si": 6, "O_O_bonds": 0}, "structure_from_the_learned_potentials": {"cell_angstrom": [10.5, 10.5, 30.0], "elements": "Si Si O O Si O Si O Si Si O O O O O O Si O O Si O O Si O O O O O Si O O O O Si O O Si Si O O Si O Si Si O O Si Si O O O O O O Si O O O O O O O Si O O Si O Si Si O O Si O O O O O O Hf O Hf O O O Hf O O O O O O O Hf O O Hf O O O Hf O Hf Hf Hf Hf O Hf O Hf Hf O Hf O O O O O Hf O O Hf Hf O O Hf Hf O O O O O O O O O Hf Hf O O O Hf O Hf Hf O Sm O Sm O O Zr Sm Sm O O Sm O O Zr O O O Sm O O", "tags": "010100001110000111011110010011111110011000011100010101100011100111101110222111122111211111221222111121221221211221212112212121111211122211211112111111111111111111111", "positions_angstrom": [[4.026, 0.804, 6.385], [8.066, 3.77, 12.213], [7.85, 9.579, 5.539], [6.69, 7.269, 10.267], [6.425, 9.243, 6.296], [7.815, 1.216, 8.752], [9.622, 6.257, 6.214], [5.628, 2.714, 9.032], [4.164, 5.986, 12.761], [2.074, 1.867, 11.382], [0.846, 5.52, 12.713], [0.784, 2.546, 5.694], [5.471, 4.987, 5.745], [0.204, 5.222, 5.514], [9.85, 6.064, 7.833], [4.32, 6.826, 9.06], [6.796, 1.925, 9.856], [0.793, 0.914, 11.598], [6.724, 6.075, 7.806], [5.9, 6.392, 9.179], [0.016, 4.626, 10.142], [3.393, 4.427, 10.142], [0.421, 4.341, 11.722], [9.876, 7.841, 5.867], [8.093, 5.905, 5.704], [4.282, 4.359, 12.93], [2.8, 4.302, 5.633], [1.184, 4.244, 7.706], [7.037, 6.689, 11.76], [6.002, 0.775, 10.666], [1.692, 6.295, 9.235], [2.476, 1.793, 9.795], [9.004, 1.271, 14.465], [4.712, 3.994, 9.307], [5.846, 4.961, 9.933], [3.598, 0.368, 7.918], [8.024, 10.09, 8.662], [3.133, 6.066, 9.948], [4.91, 9.695, 12.311], [4.524, 2.376, 6.229], [1.084, 0.961, 5.997], [5.212, 10.276, 5.912], [9.383, 9.387, 6.108], [8.571, 9.172, 11.645], [9.663, 3.511, 12.292], [3.216, 1.299, 12.48], [1.238, 4.073, 6.095], [2.177, 0.593, 8.707], [4.113, 4.438, 7.886], [5.828, 1.397, 13.365], [6.049, 7.687, 5.898], [3.333, 6.56, 11.473], [2.629, 0.649, 5.516], [8.254, 9.439, 10.09], [6.112, 0.287, 12.205], [6.734, 9.429, 7.899], [9.28, 9.691, 7.714], [1.032, 0.646, 7.585], [7.505, 2.814, 11.009], [1.706, 3.329, 11.866], [1.645, 9.859, 9.714], [10.432, 10.447, 5.415], [4.257, 4.004, 6.328], [7.091, 0.296, 16.456], [7.853, 5.307, 11.758], [1.075, 9.843, 11.261], [10.195, 9.13, 11.688], [0.467, 5.274, 8.726], [3.489, 10.121, 12.986], [2.453, 1.891, 15.413], [2.264, 9.346, 12.253], [6.55, 6.152, 6.212], [5.4, 9.88, 23.773], [7.866, 8.461, 22.43], [2.85, 10.004, 23.886], [4.145, 1.563, 17.681], [5.28, 8.344, 21.676], [0.106, 1.346, 21.856], [1.316, 5.53, 14.693], [10.373, 10.032, 23.929], [9.702, 1.457, 23.576], [3.919, 7.88, 17.431], [0.054, 8.378, 21.843], [6.513, 6.613, 20.099], [9.469, 4.795, 23.443], [3.045, 4.396, 15.279], [7.601, 3.154, 16.448], [6.727, 4.429, 18.753], [6.466, 8.397, 18.13], [0.174, 4.898, 21.768], [2.961, 6.661, 23.814], [7.89, 4.609, 22.259], [3.38, 1.384, 19.642], [0.465, 3.12, 23.722], [8.334, 6.487, 23.904], [6.621, 10.065, 22.203], [7.562, 3.644, 13.753], [4.547, 3.048, 19.675], [5.337, 5.009, 21.806], [2.355, 6.857, 18.324], [5.429, 1.405, 21.967], [5.072, 8.424, 19.595], [4.105, 8.343, 23.324], [1.795, 3.116, 22.197], [7.549, 10.161, 18.322], [2.618, 8.37, 21.91], [1.506, 10.067, 22.28], [3.892, 6.637, 19.709], [4.157, 1.157, 23.577], [8.43, 3.142, 18.323], [1.206, 6.803, 20.146], [9.527, 8.136, 23.481], [0.274, 6.547, 23.785], [3.88, 9.98, 19.422], [2.695, 4.908, 21.969], [9.997, 6.51, 14.985], [5.682, 1.847, 24.585], [5.072, 5.004, 19.807], [9.67, 3.23, 19.903], [8.552, 3.067, 24.285], [6.831, 6.435, 22.386], [10.407, 5.168, 19.687], [7.94, 0.977, 22.855], [1.784, 2.707, 20.196], [4.224, 5.044, 23.478], [7.65, 6.661, 18.331], [0.919, 10.036, 15.848], [6.585, 9.891, 20.144], [9.274, 10.345, 19.5], [3.381, 3.121, 23.647], [1.222, 10.161, 20.264], [5.268, 2.76, 15.585], [8.953, 8.358, 17.872], [5.453, 6.873, 23.76], [2.635, 1.252, 22.055], [1.588, 6.571, 22.215], [5.604, 2.904, 17.608], [7.015, 1.743, 18.675], [5.913, 4.4, 24.264], [1.448, 4.975, 18.406], [0.239, 1.381, 19.553], [1.815, 6.707, 16.306], [10.311, 8.564, 19.682], [6.742, 2.914, 23.345], [1.816, 1.277, 18.206], [0.02, 8.186, 16.267], [9.136, 5.108, 17.901], [4.579, 6.302, 16.006], [7.646, 10.26, 12.448], [9.173, 6.783, 19.877], [3.888, 2.809, 14.18], [2.957, 10.306, 16.59], [8.535, 4.945, 15.418], [0.351, 3.944, 15.535], [3.61, 10.046, 14.558], [2.397, 3.419, 17.135], [8.095, 7.781, 12.304], [9.81, 1.808, 17.692], [7.21, 1.656, 14.956], [5.718, 6.56, 12.693], [1.131, 8.445, 18.186], [4.325, 4.682, 17.637], [0.187, 1.579, 15.609], [6.896, 6.15, 16.449], [3.478, 6.61, 14.089]]}, "structure_after_r2SCAN": {"cell_angstrom": [10.5, 10.5, 30.0], "elements": "Si Si O O Si O Si O Si Si O O O O O O Si O O Si O O Si O O O O O Si O O O O Si O O Si Si O O Si O Si Si O O Si Si O O O O O O Si O O O O O O O Si O O Si O Si Si O O Si O O O O O O Hf O Hf O O O Hf O O O O O O O Hf O O Hf O O O Hf O Hf Hf Hf Hf O Hf O Hf Hf O Hf O O O O O Hf O O Hf Hf O O Hf Hf O O O O O O O O O Hf Hf O O O Hf O Hf Hf O Sm O Sm O O Zr Sm Sm O O Sm O O Zr O O O Sm O O", "tags": "010100001110000111011110010011111110011000011100010101100011100111101110222111122111211111221222111121221221211221212112212121111211122211211112111111111111111111111", "positions_angstrom": [[4.026, 0.804, 6.385], [8.038, 3.937, 12.081], [7.85, 9.579, 5.539], [6.578, 7.383, 10.19], [6.425, 9.243, 6.296], [7.815, 1.216, 8.752], [9.622, 6.257, 6.214], [5.628, 2.714, 9.032], [4.131, 6.225, 12.577], [2.037, 1.921, 11.34], [0.928, 5.713, 12.469], [0.784, 2.546, 5.694], [5.471, 4.987, 5.745], [0.204, 5.222, 5.514], [9.85, 6.064, 7.833], [4.285, 6.838, 8.857], [6.818, 1.948, 9.84], [0.75, 0.975, 11.548], [6.724, 6.075, 7.806], [5.848, 6.435, 9.118], [0.0, 4.578, 10.096], [3.35, 4.496, 10.097], [0.428, 4.435, 11.675], [9.876, 7.841, 5.867], [8.093, 5.905, 5.704], [4.196, 4.615, 12.708], [2.8, 4.302, 5.633], [1.184, 4.244, 7.706], [6.999, 6.799, 11.652], [6.039, 0.803, 10.654], [1.649, 6.338, 9.186], [2.437, 1.844, 9.753], [8.805, 1.582, 14.233], [4.694, 4.003, 9.312], [5.79, 5.024, 9.92], [3.598, 0.368, 7.918], [8.024, 10.09, 8.662], [3.123, 6.132, 9.812], [4.896, 9.78, 12.336], [4.524, 2.376, 6.229], [1.084, 0.961, 5.997], [5.212, 10.276, 5.912], [9.383, 9.387, 6.108], [8.57, 9.239, 11.65], [9.634, 3.739, 12.345], [3.198, 1.385, 12.409], [1.238, 4.073, 6.095], [2.177, 0.593, 8.707], [4.113, 4.438, 7.886], [5.796, 1.549, 13.251], [6.049, 7.687, 5.898], [3.402, 6.796, 11.247], [2.629, 0.649, 5.516], [8.281, 9.46, 10.09], [6.109, 0.354, 12.204], [6.734, 9.429, 7.899], [9.28, 9.691, 7.714], [1.032, 0.646, 7.585], [7.572, 2.887, 10.923], [1.66, 3.367, 11.886], [1.661, 9.881, 9.736], [10.432, 10.447, 5.415], [4.257, 4.004, 6.328], [6.912, 0.762, 16.32], [7.848, 5.442, 11.522], [1.067, 9.896, 11.276], [10.191, 9.188, 11.732], [0.467, 5.274, 8.726], [3.477, 10.251, 12.994], [2.364, 2.272, 15.18], [2.239, 9.449, 12.302], [6.55, 6.152, 6.212], [5.197, 10.442, 23.55], [7.662, 9.023, 22.207], [2.647, 10.566, 23.663], [3.995, 2.116, 17.534], [5.077, 8.906, 21.456], [-0.086, 1.916, 21.633], [1.317, 5.989, 14.452], [10.17, 10.594, 23.706], [9.498, 2.019, 23.353], [3.786, 8.46, 17.325], [-0.147, 8.918, 21.621], [6.334, 7.164, 19.887], [9.265, 5.357, 23.22], [2.974, 4.788, 15.037], [7.463, 3.642, 16.243], [6.593, 4.978, 18.538], [6.316, 8.912, 17.926], [-0.021, 5.459, 21.55], [2.758, 7.224, 23.591], [7.686, 5.171, 22.036], [3.238, 1.948, 19.485], [0.262, 3.682, 23.5], [8.131, 7.049, 23.681], [6.418, 10.628, 21.98], [7.396, 3.937, 13.561], [4.395, 3.608, 19.492], [5.144, 5.554, 21.586], [2.204, 7.371, 18.138], [5.226, 1.967, 21.744], [4.892, 8.957, 19.369], [3.901, 8.906, 23.101], [1.591, 3.678, 21.974], [7.395, 10.687, 18.167], [2.414, 8.933, 21.687], [1.303, 10.629, 22.057], [3.716, 7.164, 19.528], [3.953, 1.719, 23.354], [8.28, 3.683, 18.107], [1.023, 7.37, 19.923], [9.324, 8.698, 23.258], [0.071, 7.109, 23.562], [3.703, 10.528, 19.19], [2.492, 5.471, 21.746], [10.013, 6.951, 14.604], [5.479, 2.41, 24.362], [4.922, 5.55, 19.583], [9.516, 3.773, 19.687], [8.349, 3.629, 24.062], [6.627, 6.998, 22.163], [10.226, 5.715, 19.476], [7.737, 1.539, 22.632], [1.63, 3.265, 19.966], [4.021, 5.606, 23.255], [7.514, 7.208, 18.142], [0.806, 10.498, 15.604], [6.376, 10.449, 19.927], [9.115, 10.891, 19.318], [3.178, 3.683, 23.424], [1.041, 10.692, 20.052], [5.149, 3.147, 15.398], [8.81, 8.908, 17.709], [5.25, 7.435, 23.538], [2.431, 1.815, 21.832], [1.385, 7.133, 21.993], [5.464, 3.426, 17.411], [6.864, 2.292, 18.496], [5.71, 4.962, 24.042], [1.267, 5.539, 18.221], [0.07, 1.92, 19.341], [1.808, 7.172, 16.088], [10.17, 9.106, 19.454], [6.539, 3.476, 23.122], [1.654, 1.774, 18.03], [-0.168, 8.66, 15.981], [8.999, 5.648, 17.689], [4.501, 6.918, 15.784], [7.63, 10.3, 12.452], [8.998, 7.326, 19.685], [3.754, 3.138, 14.018], [2.829, 10.662, 16.619], [8.44, 5.441, 15.132], [0.307, 4.454, 15.363], [3.595, 10.203, 14.563], [2.215, 3.915, 16.959], [8.07, 7.836, 12.254], [9.655, 2.334, 17.492], [7.061, 2.072, 14.807], [5.721, 6.709, 12.647], [1.009, 8.973, 17.942], [4.206, 5.238, 17.428], [0.052, 2.053, 15.34], [6.846, 6.718, 16.218], [3.363, 6.949, 13.802]]}, "notes_on_the_results": {"known_limit": "Where our DFT code holds a lanthanide's 4f shell in the core, it uses pslibrary's PAW files with an added f projector. That projector was set by agreement with VASP, so a repeat in VASP isn't wholly independent. "}, "run_times": ["melt and quench of 2 cells with the learned potential PET-MAD, 64 runs (165 atoms): 2,221 to 6,675 s each on 4 vCPUs (AMD EPYC, Intel Xeon).", "r²SCAN relaxation in our DFT code, 128 runs (165 atoms): 161 to 1,222 s each on 16 vCPUs (AMD EPYC, Intel Xeon).", "HSE06 single point in our DFT code, 4 runs (165 atoms): 526 to 1,057 s each on 16 vCPUs (AMD EPYC, Intel Xeon)."]}